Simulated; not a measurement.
{"reaction": "[SiO₂(OH)₂]²⁻ + C₂H₆O₂ ⇌ [SiO₂(C₂H₅O₂)(OH)]²⁻ + H₂O", "what": "Exchange of hydroxide, oxide or water for C₂H₆O₂, to give Si(IV) with 1 × ethylene glycol, at a net charge of −2", "ligand": {"name": "ethylene glycol", "as_a_neutral_molecule": "C₂H₆O₂", "SMILES_without_its_movable_protons,_and_with_its_donors_numbered": "[O-:1]CC[O-:2]"}, "about": "An equilibrium in water at 25 °C and infinite dilution, of the sort that decides what wet etches, cleans and polishes dissolve and keep in solution. A complex here has one central atom, and is given in its lowest form found, with whatever number of bound waters that has. Ions and ligands are crossed to fill series, so many of these species would really precipitate, polymerise or react further, or form too slowly to be seen, and none of that is considered.", "series": ["Exchange of hydroxide, oxide or water for C₂H₆O₂, to give M(IV) with 1 × ethylene glycol, at a net charge of −2", "Exchange of hydroxide, oxide or water for L, with a charge of 0, to give Si(IV) with 1 × L, at a net charge of −2", "Exchange of hydroxide, oxide or water for C₂H₆O₂, to give Si(IV) with n × ethylene glycol, at a net charge of −2", "Exchange of hydroxide, oxide or water for C₂H₆O₂, to give Si(IV) with 1 × ethylene glycol, at a net charge of q"], "method": {"solvent": "There are two models of the water, both inside a continuum. The fuller one gives each solute 12 explicit outer waters, beyond any that are bound to its centre. The other has no outer waters. The continuum has no hydrogen bonds, and hydrates small or highly charged ions too weakly, so without outer waters a reaction that neutralises charge is often too favourable by many powers of ten.", "structures": "The learned potential OrbMol-v2, with a cheap continuum and corrections from DFT, searched the number of bound waters, the donors, the protons' places, the shape and the conformation. The lowest forms were then relaxed in B3LYP-D4 by PySCF, in C-PCM water with SMD's radii, with def2-SVP on H to F, def2-TZVP on heavier atoms (less the main groups' f functions), and diffuse functions on N, chalcogens and halogens. They were ranked by their free energy in ωB97M-V, the main method, less 8 kJ/mol for each bound water, which is our estimate of its gain from outer waters. The lowest was given outer waters, as were any close second and any likely form with one or two more bound waters, which may last only among outer ones. The lowest of those was then taken, by that method and the potential's vibrations, or by DFT's own where those were in doubt. It's used in every method. The model with no outer waters uses the form from which that cluster was begun, which needn't be its own lowest. Except under its clusters, a species is described below as it is with no outer waters.", "outer_waters": "The learned potential searched about 250 arrangements of the outer waters on that form, and B3LYP-D4 relaxed the whole of the likeliest cluster in which the solute keeps its protons and ligands. Its vibrations are from one-sided differences of DFT's forces, less the potential's estimate of their anharmonic error. A solute X has the chemical potential of X(H₂O)₁₂, less that of (H₂O)₁₂ at a twelfth of the liquid's concentration. One minimum so stands for the liquid's many arrangements. Bound waters may come off as it relaxes, which leaves more than 12 outer ones, and those further ones are subtracted at water's own chemical potential. The solute's conformation isn't searched again among the waters, so it may keep an inner hydrogen bond that they would really open. A free ligand, or an ion with only water's ligands, usually has the mean of two or three independent searches. Any CCSD(T) value with outer waters is ωB97M-V's, plus what CCSD(T) changes in the reaction without them, in which each proton is for this counted as H₃O⁺ less H₂O. There is none if a species has another form among the waters.", "free_energies": "All methods share the terms for nuclear motion: a rigid rotor with B3LYP-D4's unscaled harmonic vibrations, from differences of its forces, with Grimme's free-rotor entropy for modes under about 100 cm⁻¹. Small imaginary wavenumbers, which waters' nearly free turns often give, count as real. The terms include the spin's multiplicity and the symmetry number, which for a complex and its clusters is that of its donors on the nearest ideal polyhedron, halved if it's chiral and its ligand isn't. A linear complex has the whole molecule's, if that is larger. Other forms, conformers and orbital degeneracy aren't counted. Solutes are at 1 mol/L, and water is the pure liquid.", "energies": "Final energies are single points by PySCF, in the def2-TZVPD basis with density fitting, in SMD's continuum of water at 25 °C, with SMD18's radii for Br and I and at least 2 Å for each metal. Elements past Kr have def2's scalar-relativistic core potentials, and there is no other relativity, no spin–orbit coupling and no counterpoise correction. The second continuum is C-PCM, with 1.2 times the van der Waals radii (1.32 Å for H, and at least 2.4 Å for metals) and no surface tensions. The values in a vacuum are on the same structures. There most ions with two or more negative charges don't bind their last electrons, which only the basis holds in. CCSD(T) is a composite estimate of its basis limit in a vacuum, with ωB97M-V's solvation energy added: Hartree–Fock in quadruple zeta, MP2's correlation extrapolated from triple and quadruple zeta (both by PySCF), and Psi4's DLPNO-CCSD(T) less its local MP2 in triple zeta, with its normal cut-offs, but for a tight one on pairs and looser ones on triples. The bases are jun-cc-pV(n+d)Z for H, B to F and Al to Cl, cc-pwCVnZ for the d block, and aug-cc-pwCVnZ less its highest diffuse shell for the heavier p block, with core potentials from Cu on. The d block's outer cores and the heavier p block's d shells are correlated, and other cores are frozen. On 14 small reactions of ours, the local approximation was 0.014 eV (0.6% of their mean size) from canonical CCSD(T) on average, and at most 0.04 eV (3%), and bound every complex a little too weakly.", "water": "With outer waters, a water molecule's chemical potential is the step from (H₂O)₁₂ to (H₂O)₁₃, by the means of about 16 searches of each. Without them, it's that of one molecule in the continuum, at 55.34 mol/L.", "properties": "Charges, spins and Wiberg's bond orders are of ωB97M-V's orbitals in SMD, in intrinsic atomic orbitals that are built on the free atoms' Hartree–Fock orbitals. The frontier levels are that calculation's too, where the lowest empty one is often a diffuse state, and the dipole is about the centre of mass.", "tests": "Of 464 species that were searched again with twice the starts, 13 came out over 14 kJ/mol lower with outer waters, which is 2.5 powers of ten in a constant, and 13 as much higher. The largest fall was 25 kJ/mol. Of 925 searches of outer waters on ions that had several, 1 ended over 25 kJ/mol above their middle one, or the lower of two. Such a stray is left out, but wouldn't be noticed in a complex with a ligand, which nearly always has only one. In 189 reactions with no outer waters, ωB97M-V/def2-QZVPPD was 2.9 kJ/mol from the main method on average (4.2% of their free energies' mean size). In 189 reactions with no outer waters, ωB97M-V by Psi4 was 0.9 kJ/mol from the main method on average (1.3% of their free energies' mean size).", "runs": "The runs below include those on rival forms, whose warnings needn't apply to the forms that are used."}, "results": [{"model": "with 12 outer waters", "equation": "[SiO₂(OH)₂]²⁻ + C₂H₆O₂ ⇌ [SiO₂(C₂H₅O₂)(OH)]²⁻ + H₂O", "known_error": "We found too few measured constants of this sort to check it. As a rough guide, this is the check of our binding constants. Against 553 binding constants that were measured, or follow from measured constants, ωB97M-V's values with 12 outer waters were 2.5 powers of ten off on average (50% of their mean size), with a mean error of +1.8.", "scatter": "Independent searches of one solute's outer waters scatter by about 6 kJ/mol, which here is a standard deviation of about 1.3 in the value.", "log₁₀ K of exchange": {"ωB97M-V": 0.7, "PBE0-D3(BJ)": 0.9, "r²SCAN-D4": 0.4, "CCSD(T)": 0.5}, "agreement": "The 4 methods agree in sign, and span 0.5. They share the structures and the model of the water, whose errors aren't in that spread."}, {"model": "with no outer waters", "equation": "[SiO₂(OH)₂]²⁻ + C₂H₆O₂ ⇌ [SiO₂(C₂H₅O₂)(OH)]²⁻ + H₂O", "known_error": "We found too few measured constants of this sort to check it. As a rough guide, this is the check of our binding constants. Against 553 binding constants that were measured, or follow from measured constants, ωB97M-V's values with no outer waters were 9.3 powers of ten off on average (185% of their mean size), with a mean error of +9.3.", "log₁₀ K of exchange": {"ωB97M-V": 1.6, "PBE0-D3(BJ)": 2.2, "r²SCAN-D4": 2.7, "LC-ωPBE-D3(BJ)": 1.7, "CCSD(T)": 1.4}, "agreement": "The 5 methods agree in sign, and span 1.3, or 81% of ωB97M-V's value. They share the structures and the model of the water, whose errors aren't in that spread.", "in_another_continuum": {"ωB97M-V in C-PCM": 3.6}}], "free_energy's_parts_kJ_per_mol": {"ωB97M-V energy in a vacuum": -124.4, "ωB97M-V SMD solvation": 97.8, "B3LYP-D4 nuclear motion, with spin and symmetry": 17.6, "total with no outer waters": -9.0, "ωB97M-V change to the model with outer waters": 5.2, "total with 12 outer waters": -3.8}, "species": [{"species": "[SiO₂(OH)₂]²⁻", "spin": "singlet", "coordination_number": 4, "shape": "tetrahedral", "bonds_to_the_centre": [{"donor": "O", "B3LYP-D4_lengths_Å": [1.593, 1.598], "ωB97M-V_bond_orders": [1.0, 1.0]}, {"donor": "OH", "B3LYP-D4_lengths_Å": [1.719, 1.719], "ωB97M-V_bond_orders": [0.59, 0.59]}], "ωB97M-V_charges_e": {"Si": 1.77, "OH, on average": -0.59, "O, on average": -1.3}, "most_positive_proton": {"on": "O", "ωB97M-V_charge_e": 0.391, "B3LYP-D4_bond_length_Å": 0.967}, "ωB97M-V_levels_eV": {"highest filled": -8.659, "lowest empty": 0.927}, "ωB97M-V_dipole_D": 7.81, "ωB97M-V_SMD_solvation_energy_kJ_per_mol": -1032.9, "CCSD_T1_diagnostic": 0.0175, "B3LYP-D4_zero_point_energy_kJ_per_mol": 88.7, "symmetry_number": 2, "searched": {"relaxations by the learned potential": 264, "constitutions ranked by DFT": 9, "forms that DFT began to relax": 7}, "its_clusters_with_outer_waters": [{"hydrogen_bonds_given_to_the_outer_waters": 2, "hydrogen_bonds_taken_from_them": 8, "ωB97M-V_charge_on_them_e": -0.68, "B3LYP-D4_bonds_to_the_centre_Å": {"O": [1.605, 1.613], "OH": [1.678, 1.679]}, "ωB97M-V_chemical_potential_less_that_with_no_outer_waters_kJ_per_mol": -88.7}, {"hydrogen_bonds_given_to_the_outer_waters": 2, "hydrogen_bonds_taken_from_them": 8, "ωB97M-V_charge_on_them_e": -0.65, "B3LYP-D4_bonds_to_the_centre_Å": {"O": [1.605, 1.615], "OH": [1.678, 1.683]}, "ωB97M-V_chemical_potential_less_that_with_no_outer_waters_kJ_per_mol": -84.2}, {"hydrogen_bonds_given_to_the_outer_waters": 2, "hydrogen_bonds_taken_from_them": 8, "ωB97M-V_charge_on_them_e": -0.67, "B3LYP-D4_bonds_to_the_centre_Å": {"O": [1.61, 1.61], "OH": [1.667, 1.688]}, "ωB97M-V_chemical_potential_less_that_with_no_outer_waters_kJ_per_mol": -87.5}]}, {"species": "C₂H₆O₂", "spin": "singlet", "the_ligands'_movable_protons_are_on": {"alcohol O": 2}, "most_positive_proton": {"on": "O", "ωB97M-V_charge_e": 0.4, "B3LYP-D4_bond_length_Å": 0.97}, "ωB97M-V_most_negative_donor's_charge_e": -0.66, "ωB97M-V_levels_eV": {"highest filled": -10.149, "lowest empty": 1.141}, "ωB97M-V_dipole_D": 3.26, "ωB97M-V_SMD_solvation_energy_kJ_per_mol": -40.4, "CCSD_T1_diagnostic": 0.0103, "B3LYP-D4_zero_point_energy_kJ_per_mol": 222.2, "symmetry_number": 1, "searched": {"relaxations by the learned potential": 132, "constitutions ranked by DFT": 1, "forms that DFT began to relax": 4}, "its_clusters_with_outer_waters": [{"hydrogen_bonds_given_to_the_outer_waters": 2, "hydrogen_bonds_taken_from_them": 3, "ωB97M-V_charge_on_them_e": -0.06, "ωB97M-V_chemical_potential_less_that_with_no_outer_waters_kJ_per_mol": 10.6}, {"hydrogen_bonds_given_to_the_outer_waters": 2, "hydrogen_bonds_taken_from_them": 3, "ωB97M-V_charge_on_them_e": -0.03, "ωB97M-V_chemical_potential_less_that_with_no_outer_waters_kJ_per_mol": 19.2}, {"hydrogen_bonds_given_to_the_outer_waters": 2, "hydrogen_bonds_taken_from_them": 3, "ωB97M-V_charge_on_them_e": -0.04, "ωB97M-V_chemical_potential_less_that_with_no_outer_waters_kJ_per_mol": 11.1}]}, {"species": "[SiO₂(C₂H₅O₂)(OH)]²⁻", "spin": "singlet", "coordination_number": 4, "shape": "tetrahedral", "bonds_to_the_centre": [{"donor": "alcohol O of C₂H₅O₂", "B3LYP-D4_lengths_Å": [1.711], "ωB97M-V_bond_orders": [0.59]}, {"donor": "O", "B3LYP-D4_lengths_Å": [1.593, 1.607], "ωB97M-V_bond_orders": [1.03, 0.91]}, {"donor": "OH", "B3LYP-D4_lengths_Å": [1.699], "ωB97M-V_bond_orders": [0.62]}], "ωB97M-V_charges_e": {"Si": 1.78, "C₂H₅O₂": -0.72, "O, on average": -1.24, "OH": -0.56}, "the_ligands'_movable_protons_are_on": {"alcohol O": 1}, "most_positive_proton": {"on": "O", "ωB97M-V_charge_e": 0.396, "B3LYP-D4_bond_length_Å": 0.967}, "ωB97M-V_levels_eV": {"highest filled": -8.604, "lowest empty": 1.025}, "ωB97M-V_dipole_D": 10.05, "ωB97M-V_SMD_solvation_energy_kJ_per_mol": -944.7, "CCSD_T1_diagnostic": 0.0148, "B3LYP-D4_zero_point_energy_kJ_per_mol": 251.0, "symmetry_number": 1, "searched": {"relaxations by the learned potential": 176, "constitutions ranked by DFT": 15, "forms that DFT began to relax": 9}, "B3LYP-D4_harmonic_wavenumbers_cm⁻¹": "22 100 183 202 252 278 301 362 382 400 456 534 640 730 852 875 902 916 980 1004 1090 1106 1118 1255 1296 1377 1397 1450 1457 1532 2633 2976 2983 3047 3058 3820", "B3LYP-D4_atoms_Å": "Si 0.000 0.000 0.000; O -0.863 2.417 2.098; C 0.542 2.554 2.240; C 1.311 1.246 2.082; O 1.335 0.764 0.748; H 0.742 2.954 3.249; H 0.941 3.287 1.510; H 0.885 0.487 2.768; H 2.354 1.426 2.399; O -0.268 -1.419 0.672; O -1.200 1.067 -0.071; O 0.604 -0.177 -1.579; H 1.159 -0.961 -1.692; H -1.049 1.924 1.218", "its_clusters_with_outer_waters": [{"hydrogen_bonds_given_to_the_outer_waters": 1, "hydrogen_bonds_taken_from_them": 9, "ωB97M-V_charge_on_them_e": -0.74, "B3LYP-D4_bonds_to_the_centre_Å": {"alcohol O of C₂H₅O₂": [1.694], "O": [1.604, 1.606], "OH": [1.665]}, "ωB97M-V_chemical_potential_less_that_with_no_outer_waters_kJ_per_mol": -77.0}], "the_first_cluster's_B3LYP-D4_atoms_Å": "Si 0.000 0.000 0.000; O -1.536 2.486 1.680; C -0.252 2.614 2.297; C 0.519 1.305 2.375; O 0.966 0.861 1.094; H -0.415 2.991 3.319; H 0.355 3.359 1.752; H -0.098 0.527 2.857; H 1.409 1.467 3.004; O -0.348 -1.435 0.627; O -1.255 0.927 -0.382; O 0.991 -0.128 -1.332; H 1.798 -0.690 -1.201; H -1.451 1.915 0.846; O -1.914 4.758 0.177; H -1.869 3.984 0.792; H -2.857 4.974 0.117; O 1.823 -2.678 1.433; H 0.967 -2.202 1.181; H 2.087 -2.292 2.281; O 3.187 -1.631 -0.751; H 3.794 -0.908 -0.463; H 2.827 -2.027 0.078; O 2.858 2.477 -0.009; H 2.171 1.922 0.438; H 2.486 2.583 -0.915; O -1.145 3.029 -1.946; H -1.380 3.747 -1.319; H -1.147 2.207 -1.361; O 1.522 2.334 -2.479; H 1.373 1.408 -2.171; H 0.638 2.748 -2.352; O 4.772 0.535 -0.043; H 5.424 0.738 -0.729; H 4.120 1.285 -0.074; O -3.141 0.632 3.060; H -2.591 1.306 2.603; H -3.039 -0.178 2.510; O -2.885 -1.621 1.392; H -1.913 -1.573 1.143; H -3.327 -1.180 0.639; O -3.712 0.191 -0.724; H -4.229 0.755 -0.130; H -2.745 0.466 -0.570; O -3.588 2.013 -2.958; H -3.728 1.339 -2.260; H -2.748 2.446 -2.687; O -0.871 -3.369 -1.123; H -0.681 -2.631 -0.471; H -1.789 -3.619 -0.945"}], "run_times": ["a search by a learned potential (OrbMol-v2, with a cheap continuum), with single points by B3LYP-D4 in C-PCM water in PySCF, 3 runs (3 to 13 atoms): 18 to 65 s each on 8 vCPUs (AMD EPYC, Intel Xeon).", "relaxation of the likeliest forms by B3LYP-D4 in C-PCM water, in PySCF, 4 runs (3 to 13 atoms): 17 to 113 s each on 4 vCPUs (AMD EPYC).", "a search by a learned potential (OrbMol-v2, with a cheap continuum), with single points and forces by B3LYP-D4 in C-PCM water in PySCF, 2 runs (13 to 20 atoms): 115 to 512 s each on 8 vCPUs (AMD EPYC).", "vibrations by B3LYP-D4 in C-PCM water, in PySCF, 3 runs (3 to 10 atoms): 5 to 59 s each on 4 vCPUs (AMD EPYC).", "def2-TZVPD single points in PySCF, in four functionals in SMD water, and in ωB97M-V also in C-PCM and a vacuum, 10 runs (3 to 14 atoms): 11 to 271 s each on 4 vCPUs (AMD EPYC).", "a search for forms with more bound waters by a learned potential (OrbMol-v2, with a cheap continuum), with single points by B3LYP-D4 in C-PCM water in PySCF, 2 runs (13 to 20 atoms): 33 to 67 s each on 8 vCPUs (AMD EPYC, Intel Xeon).", "a search of outer waters by a learned potential (OrbMol-v2, with a cheap continuum), 7 runs (43 to 50 atoms): 451 to 1,041 s each on 32 vCPUs (AMD EPYC, Intel Xeon).", "relaxation with outer waters by B3LYP-D4 in C-PCM water, in PySCF, 7 runs (43 to 50 atoms): 384 to 1,064 s each on 16 vCPUs (AMD EPYC, Intel Xeon).", "vibrations with outer waters by B3LYP-D4 in C-PCM water, in PySCF, 8 runs (43 to 50 atoms): 1,143 to 2,622 s each on 32 vCPUs (AMD EPYC).", "def2-TZVPD single points in PySCF, in three functionals in SMD water, 7 runs (43 to 50 atoms): 429 to 771 s each on 16 vCPUs (AMD EPYC, Intel Xeon).", "relaxation of the likeliest forms by B3LYP-D4 in C-PCM water, in PySCF (17 atoms): 334 s on 8 vCPUs (AMD EPYC).", "vibrations by B3LYP-D4 in C-PCM water, in PySCF (14 atoms): 130 s on 16 vCPUs (AMD EPYC)."]}